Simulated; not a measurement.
{"formula": "RbBaZnF6", "space_group": "Imma", "property": "relaxed structure and formation energy", "method": {"name": "r²SCAN", "program": "dft", "known_error": "On oxides and halides in our tests, it missed measured formation enthalpies by 0.07 eV per atom and volumes by 1% on average. Its competing phases and elements may have used any of our builds. Put on one zero, their energies agreed within 0.13 meV per atom in nine of ten, but about one magnetic run in fifty ended in another state."}, "notes": ["A learned potential took the relaxation's first steps, and DFT finished it. No distortion of lower symmetry was looked for, except any that an order of spins or orbitals brings, so the crystal may be unstable against one.", "The hull is built from a list of measured and predicted phases of these elements, in the same method. Most of those were relaxed by a learned potential and then loosely by DFT, which in a few left the potential's cell as it was.", "A label such as F1 counts that element's sites, in the structure's order.", "The formation energy is relative to bcc Rb, bcc Ba, hcp Zn and F₂ molecules.", "Our list of phases has no other structure of this formula, so none was compared.", "By the formula's charges, its anions' p bands have holes, which r²SCAN tends to spread too far. A real crystal would probably trap those, on single anions or between two, and so have a wider gap.", "r²SCAN can choose the wrong magnetic order, or give one to a crystal that really has none."], "values": {"formation_energy_eV_per_atom": -2.942, "energy_above_hull_meV_per_atom": 36, "cohesive_energy_eV_per_atom": 4.0, "band_gap_eV": 0.34, "gap_is_direct": true, "least_direct_gap_eV": 0.34, "density_g_per_cm3": 4.11, "volume_Å3_per_atom": 18.05, "magnetic_order": "antiferromagnetic", "kind_of_order_is_decided_in_this_method": true, "net_moment_μB_per_formula_unit": 0.0, "dimensions_of_bonding": 3, "is_polar": false, "nearest_neighbours_Å": {"Zn–F": 1.87, "Ba–F": 2.52, "Rb–F": 2.7}, "neighbours": {"Rb": "9 F (1 at 2.70, 4 at 2.91 and 4 at 3.28 Å)", "Ba": "8 F (2 at 2.52, 2 at 2.72 and 4 at 2.73 Å) [distorted BaF₈ hexagonal bipyramid]", "Zn": "6 F (4 at 1.87 and 2 at 2.10 Å) [ZnF₆ octahedron, uneven bonds, angles 87 to 93°]", "F1": "2 Zn at 2.10 Å (140° apart) and 2 Ba at 2.72 Å", "F2": "2 Ba at 2.52 Å and 1 Rb at 2.70 Å", "F3": "1 Zn at 1.87 Å, 1 Ba at 2.73 Å and 2 Rb at 2.91 and 3.28 Å"}, "shortest_distances_of_other_pairs_Å": {"Ba–Zn": 3.79, "Rb–Zn": 3.85, "Zn–Zn": 3.94}, "lowest_mixture_of_other_formulas": [{"formula": "Rb2ZnF5", "space_group": "P4/mmm", "share_of_atoms": 0.404, "formation_energy_eV_per_atom": -2.545, "structure_is_from": "Alexandria"}, {"formula": "Ba2Zn2F9", "space_group": "Pnma", "share_of_atoms": 0.394, "formation_energy_eV_per_atom": -3.174, "structure_is_by_analogy": true}, {"formula": "BaF2", "space_group": "Fm-3m", "share_of_atoms": 0.121, "formation_energy_eV_per_atom": -4.183, "structure_is_from": "the Materials Project"}, {"formula": "RbBaF6", "space_group": "Pm-3", "share_of_atoms": 0.081, "formation_energy_eV_per_atom": -2.366, "structure_is_from": "Alexandria"}], "energy_above_that_mixture_meV_per_atom": 36}, "structure": {"cell": {"a": 7.884, "b": 8.306, "c": 9.921}, "sites": [["Rb", "4e", 0, 0.25, 0.5833], ["Ba", "4a", 0, 0, 0], ["Zn", "4c", 0.25, 0.25, 0.25], ["F", "4e", 0, 0.25, 0.1769], ["F", "4e", 0, 0.25, 0.8555], ["F", "16j", 0.2041, 0.0907, 0.3783]], "relaxed_in": "r²SCAN", "before_relaxation": {"source": "a calculated one from the Alexandria database", "space_group": "Imma", "cell": {"a": 8.045, "b": 8.44, "c": 10.09}, "sites": [["Rb", "4e", 0, 0.25, 0.5816], ["Ba", "4a", 0, 0, 0], ["Zn", "4c", 0.25, 0.25, 0.25], ["F", "4e", 0, 0.25, 0.1782], ["F", "4e", 0, 0.25, 0.8561], ["F", "16j", 0.2078, 0.0884, 0.3812]]}}, "notes_on_the_results": {"notes": ["Through its 8 F, Ba shares edges with 2 Ba and 4 Zn. Through its 6 F, Zn shares edges with 4 Ba, and corners with 2 Zn (Zn–F–Zn 140°). That count leaves out Rb.", "The band gap is direct, at the zone-boundary point k = (0.5, 0, 0.5). The valence bands are as high at the zone-boundary point k = (0, 0, 1), to within 0.01 eV. Here k is in the reciprocal axes of the conventional cell."]}, "run_times": {"relaxation_and_ground_state": ["The learned potential PET-MAD, first guess at the structure, which DFT may not use (18 atoms): 14 s on 4 vCPUs (Intel Xeon).", "r²SCAN single point, 4 runs (18 atoms): from 16 s (4×4×4 k-mesh, light settings) to 29 s (72 k-points, spin-polarised, light settings) on 4 vCPUs (Intel Xeon), summing to 94 s.", "r²SCAN single point, 9 runs (spin-polarised): from 6 s (18 atoms, 4×4×4 k-mesh, light settings) to 36 s (36 atoms, 36 k-points, light settings) on 16 vCPUs, summing to 2.3 min.", "r²SCAN relaxation (18 atoms, 5×5×5 k-mesh, spin-polarised, 5 steps): 26 s on 16 vCPUs (Intel Xeon).", "r²SCAN single point with band energies, 2 runs (18 atoms, 5×5×5 k-mesh, spin-polarised): 34 s (bands at 50 k-points) and 67 s (bands at 137 k-points) on 16 vCPUs (Intel Xeon).", "Together these used 78 vCPU-minutes."]}}